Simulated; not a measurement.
{"material": "amorphous Zn₄₀Al₃₁Ga₂₉ oxide", "nominal_atomic_percent": {"Al": 13.48, "Ga": 12.61, "O": 56.52, "Zn": 17.39}, "how_its_cells_were_made": "The learned potential PET-MAD-S 1.6 cooled 6 melts of about 100 atoms (starting temperature 3200 to 3500 K) at 69 to 76 K/ps, with its pressure corrected to DFT's, to 45% of their starting temperature, and then to 300 K in a few ps. VASP, in r²SCAN+rVV10 without spin, then relaxed each glass's atoms and volume at 0 K. Springs kept the hot anions from pairing. So fast a quench leaves more disorder than a real glass has, and the composition may really crystallise or unmix.", "cell": "Number 4 of 6. One cell's values scatter about the glass's.", "atoms_in_the_cell": {"Al": 14, "Ga": 12, "O": 56, "Zn": 17}, "structure": {"method": "A learned potential's quench, last relaxed in r²SCAN+rVV10 by our DFT code.", "cubic_cell_side_angstrom": 10.587, "positions_angstrom": {"Al": [[4.05, 10.38, 7.11], [5.5, 3.71, 9.59], [10.43, 5.55, 9.6], [9.86, 9.41, 6.41], [8.76, 6.88, 2.48], [7.32, 1.37, 0.05], [8.29, 7.62, 8.37], [1.9, 1.38, 5.21], [0.83, 7.6, 1.36], [3.71, 9.59, 4.19], [3.37, 6.37, 5.61], [5.53, 7.72, 6.47], [9.15, 0.12, 8.62], [1.55, 0.58, 8.09]], "Ga": [[3.16, 8.58, 9.77], [4.82, 1.62, 4.12], [0.96, 6.83, 7.49], [9.14, 2.04, 5.58], [4.34, 0.88, 9.87], [0.74, 3.45, 7.48], [2.11, 3.97, 4.51], [5.12, 4.73, 3.36], [6.21, 1.88, 7.02], [0.2, 10.42, 3.76], [7.3, 2.29, 2.92], [5.88, 7.38, 3.49]], "O": [[4.57, 7.24, 9.98], [6.41, 3.56, 7.95], [9.56, 3.32, 6.85], [7.15, 7.43, 2.15], [1.15, 2.15, 8.71], [3.01, 1.56, 0.27], [8.58, 9.25, 7.69], [4.65, 8.64, 2.91], [8.07, 1.45, 9.02], [4.96, 1.02, 8.05], [4.62, 6.11, 6.86], [6.28, 5.7, 4.52], [1.01, 5.02, 8.37], [1.56, 7.31, 2.95], [9.24, 6.57, 4.2], [7.16, 6.92, 7.19], [0.8, 3.04, 0.76], [7.52, 7.92, 9.91], [7.73, 1.03, 6.29], [2.84, 10.14, 8.76], [0.12, 1.4, 4.85], [3.63, 5.02, 4.45], [6.6, 0.74, 3.55], [4.65, 0.01, 5.38], [5.1, 8.97, 7.6], [9.89, 6.92, 8.61], [4.81, 6.13, 2.23], [1.78, 3.08, 6.06], [10.54, 0.12, 7.46], [1.98, 10.18, 4.4], [9.01, 5.2, 2.03], [5.57, 3.06, 2.89], [4.06, 0.39, 2.87], [8.35, 3.04, 4.23], [0.65, 6.07, 0.47], [6.6, 8.3, 5.04], [0.69, 4.62, 3.63], [0.61, 0.4, 2.12], [2.54, 0.67, 6.67], [3.82, 4.12, 9.33], [7.14, 10.41, 0.81], [9.33, 9.74, 4.75], [2.4, 7.39, 8.46], [5.75, 2.11, 10.34], [5.37, 2.74, 5.6], [1.72, 5.99, 5.93], [9.82, 10.43, 10.2], [9.76, 8.09, 1.69], [9.19, 4.37, 9.7], [3.93, 7.99, 5.27], [6.4, 4.84, 10.55], [4.68, 9.79, 10.53], [0.19, 7.98, 6.24], [8.14, 2.37, 1.27], [2.82, 2.3, 3.93], [2.23, 8.42, 0.73]], "Zn": [[5.86, 8.75, 9.39], [7.9, 6.78, 5.46], [2.45, 1.14, 2.06], [2.27, 3.16, 10.09], [0.42, 4.57, 1.72], [8.07, 4.27, 0.66], [3.34, 7.42, 2.05], [5.62, 4.55, 6.27], [5.48, 10.14, 1.8], [8.58, 9.16, 0.58], [0.63, 6.96, 4.55], [7.26, 10.16, 4.92], [8.35, 3.37, 8.37], [10.51, 1.37, 0.6], [6.02, 6.6, 0.58], [9.38, 4.56, 3.91], [3.66, 5.94, 8.8]]}}, "density": {"method": "The volume that VASP's r²SCAN+rVV10 gave after the learned potential's quench.", "known_error": "It was 4% from the measured density (root mean square) in 45 oxide glasses and dense films.", "g_per_cm3": 4.51}, "thermal_conductivity": {"method": "Calculated by the harmonic theory of Allen and Feldman, in r²SCAN+rVV10 without spin, by our plane-wave PAW DFT code. That relaxed the cell's atoms again at its volume, to 0.003 eV/Å, and found its force constants by perturbation theory, at 500 eV and Γ. They were interpolated to 4×4×4 wavevectors, with the long-ranged forces of the Born charges. A mode's diffusivity sums its couplings to the others by the heat flux, and we gave that sum's delta function a Gaussian's standard deviation of 1.2 meV, which is four spacings of the lower half of the modes. The modes have Bose–Einstein statistics, and the structure is frozen at every temperature. Anharmonicity, the long free paths of sound waves, any electrons' heat and a film's interfaces are left out.", "known_error": "It usually reads low, and it failed its check on films. For about 55 bulk oxide glasses at room temperature, it gave a median 0.8 of the measured value, and 0.65 to 1.1 for eight in ten. About a quarter of those were measured as diffusivities, which we multiplied by our own heat capacities. For 19 oxide and nitride films the median was 0.8 too, but that range was 0.5 to 1.6, and it predicted the changes between one laboratory's films no better than assuming none. In–Zn and In–Ga–Zn oxides read 0.45 to 0.75, and no oxide of Hf or Zr could be checked. Other temperatures are nearly unchecked, and the cold values can be much lower still, as Si₃N₄'s was at 100 K.", "at_300_k_w_per_m_k": 0.8, "along_x_y_and_z_at_300_k_w_per_m_k": [0.816, 0.782, 0.8], "by_temperature_w_per_m_k": {"100 K": 0.425, "150 K": 0.573, "200 K": 0.675, "250 K": 0.748, "300 K": 0.8, "400 K": 0.865, "500 K": 0.903, "600 K": 0.925}}, "dielectric_response": {"method": "Perturbation theory in r²SCAN+rVV10 by our DFT code, on a shifted 2×2×2 mesh, with the ions' part from the harmonic modes at Γ. One soft mode can dominate that part in a cell.", "known_error": "These weren't themselves checked against measurements. In 356 oxide cells both constants were a median 2% above those of a method in VASP, whose static constant erred by about 25% against measured oxides. That one was 1.6 to 1.8 times too high for five of nine films with much La or Zr, and only 0.4 to 0.6 of the four highest measured constants, those of Nb₂O₅, SrTa₂O₆, LaLuO₃ and a bismuth borate.", "electronic_dielectric_constant": 3.34, "static_dielectric_constant": 9.7, "mean_born_charges_e": {"Al": 2.69, "Ga": 2.86, "O": -1.91, "Zn": 2.06}}, "run_times": ["r²SCAN+rVV10 relaxation, perturbation theory with a field and Allen–Feldman sums in our DFT code (99 atoms): 325 s on 16 vCPUs (AMD EPYC)."]}